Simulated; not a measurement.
{"formula": "HfB2O5", "space_group": "P2_1/c", "property": "relaxed structure and ground state", "method": {"name": "optB86b-vdW", "program": "VASP 6.6.1", "in_general": "The crystal is relaxed with density functional theory in VASP, a plane-wave PAW code, using optB86b-vdW, a nonlocal van der Waals functional, with spin. DFT starts from a learned potential's guess (PET-MAD or PET-OMat) where that lies near the starting structure, and from the starting structure too where the guess goes far. A few collinear magnetic orders are tried wherever a moment survives, and the relaxation keeps the starting symmetry unless such an order lowers it. All this is at 0 K, for perfectly ordered crystals, without zero-point energy, spin–orbit coupling or a Hubbard U. VASP gives the energies, forces and stresses, and our own optimiser moves the atoms and the cell, with the stress corrected for the finite cutoff."}, "values": {"volume_Å3_per_atom": 8.55, "density_g_per_cm3": 6.8, "formation_energy_eV_per_atom": -2.98, "band_gap_eV": 4.41, "least_direct_gap_eV": 4.55, "magnetic_order": "none"}, "structure": {"cell": {"a": 4.39, "b": 6.927, "c": 8.994, "beta": 90.76}, "sites": [["Hf", "4e", 0.0015, 0.1128, 0.1708], ["B", "4e", 0.4638, 0.0865, 0.6661], ["B", "4e", 0.4735, 0.7286, 0.5766], ["O", "4e", 0.2126, 0.5898, 0.8213], ["O", "4e", 0.2322, 0.5958, 0.5319], ["O", "4e", 0.3023, 0.1553, 0.8078], ["O", "4e", 0.3279, 0.6056, 0.1507], ["O", "4e", 0.3448, 0.2212, 0.5542]], "relaxed_in": "optB86b-vdW", "starting_structure": "a calculated one from the Materials Project", "before_relaxation": {"space_group": "P2_1/c", "cell": {"a": 4.373, "b": 6.889, "c": 8.959, "beta": 90.62}, "sites": [["Hf", "4e", 0.0008, 0.1119, 0.1705], ["B", "4e", 0.464, 0.0869, 0.6668], ["B", "4e", 0.4731, 0.7287, 0.5762], ["O", "4e", 0.2123, 0.5904, 0.8201], ["O", "4e", 0.2306, 0.5965, 0.5317], ["O", "4e", 0.3034, 0.155, 0.8086], ["O", "4e", 0.329, 0.6052, 0.1508], ["O", "4e", 0.3464, 0.2224, 0.5553]]}}, "notes_on_the_results": {"notes": ["Relaxed HfB₂O₅: space group P2_1/c, 32 atoms in the primitive cell, 8.55 Å³ per atom, 6.80 g/cm³", "Neighbours: Hf has 8 O at 2.08 to 2.41 Å. B1 and B2 have 4 O at 1.42 to 1.54 Å. O1 and O2 have 1 B at 1.42 to 1.46 Å and 2 Hf at 2.08 to 2.27 Å. O3 has 2 B at 1.51 and 1.54 Å (112° apart) and 2 Hf at 2.30 and 2.41 Å. O4 and O5 have 2 B at 1.46 to 1.48 Å (121 to 125° apart) and 1 Hf at 2.18 Å. The shortest Hf–Hf distance is 3.45 Å.", "Formation energy: −2.980 eV per atom, from hcp Hf (space group P6_3/mmc), α-rhombohedral B (space group R-3m) and O₂ molecules.", "Magnetism: no moments survive from a start with parallel spins.", "Band gap (optB86b-vdW): 4.41 eV, indirect, from the zone-boundary point k = (0.5, 0, 0) to Γ. The least direct gap is 4.55 eV, at Γ. Here k is in the reciprocal axes of the conventional cell."]}, "run_times": {"this_calculation": ["The learned potential PET-MAD, first guess at the structure, which DFT may not use (32 atoms): 17 s on 4 vCPUs (Intel Xeon).", "VASP, optB86b-vdW single point, 2 runs (32 atoms): 82 s (24 k-points, spin-polarised, light settings) and 2.4 min (72 k-points) on 32 vCPUs (AMD EPYC).", "The learned potential PET-OMat, finite-difference Hessian to precondition DFT's relaxation (32 atoms): 11 s on 4 vCPUs (Intel Xeon).", "VASP, optB86b-vdW relaxation (32 atoms, 24 k-points, 3 steps): 3.8 min on 32 vCPUs (AMD EPYC).", "VASP, optB86b-vdW single point with band energies (32 atoms, 36 k-points, bands at 115 k-points): 4.9 min on 32 vCPUs (AMD EPYC).", "Together these used 6.6 vCPU-hours."]}}